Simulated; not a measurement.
{"formula": "MgAs2O6", "space_group": "P-31m", "property": "band gap under pressure", "method": {"name": "r²SCAN, from cells of slightly less and more volume with the shape and atoms relaxed, at 0 K", "program": "dft", "known_error": "In our tests of r²SCAN on nine mostly stiff crystals without moments, the gap's dE/d ln V was on average 1.0 eV from the measured one and its dE/dP 7 meV per GPa, though a soft crystal's error per GPa can be many times that."}, "notes": ["The remaining notes are on the crystal's structure and ground state.", "The gap in r²SCAN is typically 20 to 30% too narrow, by our tests."], "caution": "The crystal's structure or ground state is in some doubt; see the notes after the results.", "values": {"gap_slope_with_pressure_meV_per_GPa": 44.9, "gap_slope_with_log_volume_eV": -6.28, "least_direct_gap_slope_with_log_volume_eV": -5.37, "hydrostatic_bulk_modulus_GPa": 140}, "structure": {"cell": {"a": 4.772, "c": 4.546}, "sites": [["Mg", "1a", 0, 0, 0], ["As", "2d", "1/3", "2/3", 0.5], ["O", "6k", 0.3631, 0, 0.2774]], "relaxed_in": "r²SCAN", "starting_structure": "a calculated one, made by putting other elements into a structure from the Materials Project or the Crystallography Open Database and relaxing it with the learned potential PET-OMat"}, "ground_state": {"method": "r²SCAN", "program": "dft", "energy_above_hull_meV_per_atom": 0, "band_gap_eV": 4.05, "magnetic_order": "none"}, "notes_on_the_results": {"notes": ["With 2% less and more volume (steps of 0.02 in ln V), and the shape and atoms relaxed, the pressure changes by +2.94 and −2.66 GPa, which is a bulk modulus of 140 GPa. Each 1% of volume changes a by 0.20% and c by 0.59%.", "The r²SCAN gap changes by +126 meV when squeezed and by −125 meV when stretched, so dE/d ln V is −6.28 eV and dE/dP is 44.9 meV per GPa.", "The least direct gap changes by +108 meV when squeezed and by −107 meV when stretched, so its dE/d ln V is −5.37 eV and its dE/dP is 38.4 meV per GPa.", "The remaining notes are on the crystal's structure and ground state.", "Learned potentials relaxed some other structures of this formula and put them higher, and DFT didn't calculate them, so one may still be lower."]}, "run_times": {"this_property": ["r²SCAN relaxation in a fixed cell, 5 runs (9 atoms, 8×8×8 k-mesh): from 6 s (1 step) to 8 s (3 steps) on 16 vCPUs (AMD EPYC), summing to 33 s.", "r²SCAN single point with band energies, 3 runs (9 atoms, 5×5×5 k-mesh, bands at 50 k-points): 6 s each on 4 vCPUs (AMD EPYC), summing to 18 s.", "Together these used 10 vCPU-minutes."]}}